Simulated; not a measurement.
{"material": "amorphous P₀.₆Mg₀.₄O₁.₆₃N₀.₁₈ on 4H-SiC", "family": "amorphous insulators on GaN and silicon carbide", "design": {"channel": "4H-SiC", "host": "P", "guest": "Mg", "share": 0.4, "nitrogen": 0.1}, "what": "one periodic stack of amorphous P₀.₆Mg₀.₄O₁.₆₃N₀.₁₈ and 4H-SiC(0001), with two interfaces", "formula": "Mg16C120H24N8O76P24Si120", "method": "Quenched from the melt with the learned potential PET-MAD, and partly relaxed in r²SCAN with the channel's inner planes held. The barriers use this stack's line-up, HSE06 edges for the channel, and dielectric-dependent PBE0 edges for the vibrating glass. The channel is two mirrored halves, whose backs are capped with hydrogen and face each other across a gap.", "check_against_measurements": {"summary": "Barriers for holes were compared with 18 photoemission values from three groups, mostly of simple oxides on GaN. A change of insulator within one group's values was 0.63 eV off, against 1.03 eV for predicting no change, but among the metal oxides alone it was hardly better than predicting no change. Barriers for electrons failed the same check (1.6 eV off, no better than no change), and oxynitrides, the interface's own dipole and the other properties are unchecked.", "properties": {"barrier for holes": {"bar": "missed, with an error in a change of 0.63 eV, where 0.5 was allowed and predicting no change gives 1.03", "least_change_taken_as_resolved": "0.65 eV"}}, "failed": {"barrier for electrons": "an error in a change of 1.63 eV, against a bar of 0.50 and 1.60 for predicting no change"}}, "known_limit": "Against 12 measured cases on GaN and SiC, ten of this method's conduction edges were within about 0.8 eV, as often high as low. MgO's was about 3 eV too low, and that of an oxide of Al and Ti 1.5 eV too high. So a change in the barrier for electrons between insulators was no better than predicting none.", "caveats": ["By our own rule, a cell is partly crystallised if its cations' strongest Bragg peak is over half a perfect crystal's. Glassy ones have 0.15 to 0.4 of it, and some lie between.", "The hybrid's gaps of these glasses can miss those of real films by about 2 eV either way. Silica's is 9.9 eV against a measured 8.9 (Afanas'ev and Stesmans, 2000), and MgO's barriers on GaN are 2.3 eV for holes and 0.1 for electrons, against a measured 1.2 and 2.8 (Supardan and colleagues, 2019)."], "quench_ps": 14.1, "partly_crystallised": false, "strongest_bragg_peak_of_the_cations": 0.209, "barriers_ev": {"electrons": 2.926, "holes": 2.663}, "r2scan_gap_at_one_k_point_ev": 0.006, "largest_force_left_ev_angstrom": 0.079, "structure_from_learned_potential": {"lattice_angstrom": [[9.228, 5.328, 0.0], [-9.228, 5.328, 0.0], [0.0, 0.0, 46.627]], "sites_fractional": [["Si", 0.9994, 0.5015, 0.5852], ["Si", 0.1681, 0.8383, 0.5891], ["Si", 0.9996, 0.9945, 0.5917], ["Si", 0.166, 0.3381, 0.5867], ["Si", 0.3293, 0.6717, 0.5887], ["Si", 0.3488, 0.1746, 0.5908], ["Si", 0.4934, 0.503, 0.588], ["Si", 0.6596, 0.8327, 0.5879], ["Si", 0.4992, 1.0, 0.5879], ["Si", 0.6688, 0.3364, 0.5858], ["Si", 0.8298, 0.6641, 0.5886], ["Si", 0.8336, 0.1681, 0.5846], ["C", 0.164, 0.6694, 0.5739], ["C", 0.3353, 0.0061, 0.5743], ["C", 0.1703, 0.1677, 0.5786], ["C", 0.3278, 0.5032, 0.5734], ["C", 0.497, 0.8332, 0.5733], ["C", 0.5025, 0.3386, 0.574], ["C", 0.6639, 0.6683, 0.5745], ["C", 0.8345, 0.9989, 0.5756], ["C", 0.6672, 0.1677, 0.5733], ["C", 0.8338, 0.5006, 0.573], ["C", 0.9983, 0.8339, 0.5751], ["C", 0.0004, 0.334, 0.572], ["Si", 0.1666, 0.6676, 0.5339], ["Si", 0.3336, 0.0016, 0.5344], ["Si", 0.1677, 0.166, 0.5353], ["Si", 0.3323, 0.501, 0.5337], ["Si", 0.499, 0.8327, 0.5338], ["Si", 0.4999, 0.3337, 0.5339], ["Si", 0.666, 0.667, 0.5343], ["Si", 0.8338, 0.9987, 0.5343], ["Si", 0.6662, 0.1665, 0.5333], ["Si", 0.8334, 0.5005, 0.5332], ["Si", 0.9997, 0.8339, 0.5347], ["Si", 0.0006, 0.3339, 0.5326], ["C", 0.1667, 0.5, 0.5204], ["C", 0.3333, 0.8333, 0.5204], ["C", 0.1667, 1.0, 0.5204], ["C", 0.3333, 0.3333, 0.5204], ["C", 0.5, 0.6667, 0.5204], ["C", 0.5, 0.1667, 0.5204], ["C", 0.6667, 0.5, 0.5204], ["C", 0.8333, 0.8333, 0.5204], ["C", 0.6667, 1.0, 0.5204], ["C", 0.8333, 0.3333, 0.5204], ["C", 0.0, 0.6667, 0.5204], ["C", 0.0, 0.1667, 0.5204], ["Si", 0.1667, 0.5, 0.4797], ["Si", 0.3333, 0.8333, 0.4797], ["Si", 0.1667, 1.0, 0.4797], ["Si", 0.3333, 0.3333, 0.4797], ["Si", 0.5, 0.6667, 0.4797], ["Si", 0.5, 0.1667, 0.4797], ["Si", 0.6667, 0.5, 0.4797], ["Si", 0.8333, 0.8333, 0.4797], ["Si", 0.6667, 1.0, 0.4797], ["Si", 0.8333, 0.3333, 0.4797], ["Si", 0.0, 0.6667, 0.4797], ["Si", 0.0, 0.1667, 0.4797], ["C", 0.1667, 0.6667, 0.4662], ["C", 0.3333, 0.0, 0.4662], ["C", 0.1667, 0.1667, 0.4662], ["C", 0.3333, 0.5, 0.4662], ["C", 0.5, 0.8333, 0.4662], ["C", 0.5, 0.3333, 0.4662], ["C", 0.6667, 0.6667, 0.4662], ["C", 0.8333, 0.0, 0.4662], ["C", 0.6667, 0.1667, 0.4662], ["C", 0.8333, 0.5, 0.4662], ["C", 0.0, 0.8333, 0.4662], ["C", 0.0, 0.3333, 0.4662], ["Si", 0.1667, 0.6667, 0.4257], ["Si", 0.3333, 0.0, 0.4257], ["Si", 0.1667, 0.1667, 0.4257], ["Si", 0.3333, 0.5, 0.4257], ["Si", 0.5, 0.8333, 0.4257], ["Si", 0.5, 0.3333, 0.4257], ["Si", 0.6667, 0.6667, 0.4257], ["Si", 0.8333, 0.0, 0.4257], ["Si", 0.6667, 0.1667, 0.4257], ["Si", 0.8333, 0.5, 0.4257], ["Si", 0.0, 0.8333, 0.4257], ["Si", 0.0, 0.3333, 0.4257], ["C", 1.0, 0.5, 0.4124], ["C", 0.1667, 0.8333, 0.4124], ["C", 0.0, 0.0, 0.4124], ["C", 0.1667, 0.3333, 0.4124], ["C", 0.3333, 0.6667, 0.4124], ["C", 0.3333, 0.1667, 0.4124], ["C", 0.5, 0.5, 0.4124], ["C", 0.6667, 0.8333, 0.4124], ["C", 0.5, 1.0, 0.4124], ["C", 0.6667, 0.3333, 0.4124], ["C", 0.8333, 0.6667, 0.4124], ["C", 0.8333, 0.1667, 0.4124], ["Si", 1.0, 0.5, 0.3717], ["Si", 0.1667, 0.8333, 0.3717], ["Si", 0.0, 0.0, 0.3717], ["Si", 0.1667, 0.3333, 0.3717], ["Si", 0.3333, 0.6667, 0.3717], ["Si", 0.3333, 0.1667, 0.3717], ["Si", 0.5, 0.5, 0.3717], ["Si", 0.6667, 0.8333, 0.3717], ["Si", 0.5, 1.0, 0.3717], ["Si", 0.6667, 0.3333, 0.3717], ["Si", 0.8333, 0.6667, 0.3717], ["Si", 0.8333, 0.1667, 0.3717], ["C", 0.1667, 0.6667, 0.3582], ["C", 0.3333, 0.0, 0.3582], ["C", 0.1667, 0.1667, 0.3582], ["C", 0.3333, 0.5, 0.3582], ["C", 0.5, 0.8333, 0.3582], ["C", 0.5, 0.3333, 0.3582], ["C", 0.6667, 0.6667, 0.3582], ["C", 0.8333, 0.0, 0.3582], ["C", 0.6667, 0.1667, 0.3582], ["C", 0.8333, 0.5, 0.3582], ["C", 0.0, 0.8333, 0.3582], ["C", 0.0, 0.3333, 0.3582], ["H", 0.1667, 0.6667, 0.3353], ["H", 0.3333, 0.0, 0.3353], ["H", 0.1667, 0.1667, 0.3353], ["H", 0.3333, 0.5, 0.3353], ["H", 0.5, 0.8333, 0.3353], ["H", 0.5, 0.3333, 0.3353], ["H", 0.6667, 0.6667, 0.3353], ["H", 0.8333, 0.0, 0.3353], ["H", 0.6667, 0.1667, 0.3353], ["H", 0.8333, 0.5, 0.3353], ["H", 0.0, 0.8333, 0.3353], ["H", 0.0, 0.3333, 0.3353], ["Si", 0.9989, 0.5045, 0.001], ["Si", 0.1694, 0.8393, 0.9977], ["Si", 0.0059, 0.0063, 0.0001], ["Si", 0.1662, 0.3344, 0.0016], ["Si", 0.3381, 0.674, 0.0002], ["Si", 0.3348, 0.1734, 0.9988], ["Si", 0.5034, 0.5059, 0.9969], ["Si", 0.665, 0.8364, 0.9981], ["Si", 0.4983, 0.9992, 0.001], ["Si", 0.6681, 0.3392, 0.0019], ["Si", 0.8373, 0.6768, 0.9967], ["Si", 0.8328, 0.173, 0.9996], ["C", 0.1674, 0.6697, 0.0124], ["C", 0.3349, 0.0056, 0.0129], ["C", 0.1684, 0.17, 0.0147], ["C", 0.334, 0.5033, 0.0125], ["C", 0.5012, 0.8364, 0.0152], ["C", 0.5016, 0.3378, 0.0129], ["C", 0.669, 0.6715, 0.0121], ["C", 0.8364, 0.0061, 0.0113], ["C", 0.6667, 0.1693, 0.0136], ["C", 0.8345, 0.507, 0.0136], ["C", 0.0027, 0.8394, 0.013], ["C", 0.9994, 0.337, 0.0137], ["Si", 0.1669, 0.6675, 0.0535], ["Si", 0.3332, 0.0009, 0.0534], ["Si", 0.167, 0.1665, 0.0544], ["Si", 0.3342, 0.5011, 0.0534], ["Si", 0.5001, 0.8333, 0.0544], ["Si", 0.5001, 0.3342, 0.0535], ["Si", 0.6671, 0.6674, 0.0527], ["Si", 0.8337, 0.0007, 0.0532], ["Si", 0.6664, 0.1666, 0.0542], ["Si", 0.8335, 0.5022, 0.0539], ["Si", 0.0003, 0.8344, 0.0533], ["Si", 0.9997, 0.3338, 0.0542], ["C", 0.1667, 0.5, 0.0674], ["C", 0.3333, 0.8333, 0.0674], ["C", 0.1667, 1.0, 0.0674], ["C", 0.3333, 0.3333, 0.0674], ["C", 0.5, 0.6667, 0.0674], ["C", 0.5, 0.1667, 0.0674], ["C", 0.6667, 0.5, 0.0674], ["C", 0.8333, 0.8333, 0.0674], ["C", 0.6667, 1.0, 0.0674], ["C", 0.8333, 0.3333, 0.0674], ["C", 0.0, 0.6667, 0.0674], ["C", 0.0, 0.1667, 0.0674], ["Si", 0.1667, 0.5, 0.108], ["Si", 0.3333, 0.8333, 0.108], ["Si", 0.1667, 1.0, 0.108], ["Si", 0.3333, 0.3333, 0.108], ["Si", 0.5, 0.6667, 0.108], ["Si", 0.5, 0.1667, 0.108], ["Si", 0.6667, 0.5, 0.108], ["Si", 0.8333, 0.8333, 0.108], ["Si", 0.6667, 1.0, 0.108], ["Si", 0.8333, 0.3333, 0.108], ["Si", 0.0, 0.6667, 0.108], ["Si", 0.0, 0.1667, 0.108], ["C", 0.1667, 0.6667, 0.1215], ["C", 0.3333, 0.0, 0.1215], ["C", 0.1667, 0.1667, 0.1215], ["C", 0.3333, 0.5, 0.1215], ["C", 0.5, 0.8333, 0.1215], ["C", 0.5, 0.3333, 0.1215], ["C", 0.6667, 0.6667, 0.1215], ["C", 0.8333, 0.0, 0.1215], ["C", 0.6667, 0.1667, 0.1215], ["C", 0.8333, 0.5, 0.1215], ["C", 0.0, 0.8333, 0.1215], ["C", 0.0, 0.3333, 0.1215], ["Si", 0.1667, 0.6667, 0.162], ["Si", 0.3333, 0.0, 0.162], ["Si", 0.1667, 0.1667, 0.162], ["Si", 0.3333, 0.5, 0.162], ["Si", 0.5, 0.8333, 0.162], ["Si", 0.5, 0.3333, 0.162], ["Si", 0.6667, 0.6667, 0.162], ["Si", 0.8333, 0.0, 0.162], ["Si", 0.6667, 0.1667, 0.162], ["Si", 0.8333, 0.5, 0.162], ["Si", 0.0, 0.8333, 0.162], ["Si", 0.0, 0.3333, 0.162], ["C", 1.0, 0.5, 0.1754], ["C", 0.1667, 0.8333, 0.1754], ["C", 0.0, 0.0, 0.1754], ["C", 0.1667, 0.3333, 0.1754], ["C", 0.3333, 0.6667, 0.1754], ["C", 0.3333, 0.1667, 0.1754], ["C", 0.5, 0.5, 0.1754], ["C", 0.6667, 0.8333, 0.1754], ["C", 0.5, 1.0, 0.1754], ["C", 0.6667, 0.3333, 0.1754], ["C", 0.8333, 0.6667, 0.1754], ["C", 0.8333, 0.1667, 0.1754], ["Si", 1.0, 0.5, 0.216], ["Si", 0.1667, 0.8333, 0.216], ["Si", 0.0, 0.0, 0.216], ["Si", 0.1667, 0.3333, 0.216], ["Si", 0.3333, 0.6667, 0.216], ["Si", 0.3333, 0.1667, 0.216], ["Si", 0.5, 0.5, 0.216], ["Si", 0.6667, 0.8333, 0.216], ["Si", 0.5, 1.0, 0.216], ["Si", 0.6667, 0.3333, 0.216], ["Si", 0.8333, 0.6667, 0.216], ["Si", 0.8333, 0.1667, 0.216], ["C", 0.1667, 0.6667, 0.2295], ["C", 0.3333, 0.0, 0.2295], ["C", 0.1667, 0.1667, 0.2295], ["C", 0.3333, 0.5, 0.2295], ["C", 0.5, 0.8333, 0.2295], ["C", 0.5, 0.3333, 0.2295], ["C", 0.6667, 0.6667, 0.2295], ["C", 0.8333, 0.0, 0.2295], ["C", 0.6667, 0.1667, 0.2295], ["C", 0.8333, 0.5, 0.2295], ["C", 0.0, 0.8333, 0.2295], ["C", 0.0, 0.3333, 0.2295], ["H", 0.1667, 0.6667, 0.2525], ["H", 0.3333, 0.0, 0.2525], ["H", 0.1667, 0.1667, 0.2525], ["H", 0.3333, 0.5, 0.2525], ["H", 0.5, 0.8333, 0.2525], ["H", 0.5, 0.3333, 0.2525], ["H", 0.6667, 0.6667, 0.2525], ["H", 0.8333, 0.0, 0.2525], ["H", 0.6667, 0.1667, 0.2525], ["H", 0.8333, 0.5, 0.2525], ["H", 0.0, 0.8333, 0.2525], ["H", 0.0, 0.3333, 0.2525], ["O", 0.5107, 0.9108, 0.78], ["N", 0.6474, 0.8483, 0.9627], ["O", 0.4471, 0.2818, 0.7639], ["O", 0.9588, 0.316, 0.6644], ["P", 0.3843, 0.7499, 0.7949], ["O", 0.5203, 0.301, 0.8353], ["P", 0.9871, 0.3328, 0.6335], ["Mg", 0.3416, 0.8805, 0.6459], ["O", 0.117, 0.5009, 0.7134], ["O", 0.2484, 0.7173, 0.7759], ["O", 0.6353, 0.7231, 0.8874], ["O", 0.644, 0.843, 0.6225], ["O", 0.1114, 0.9061, 0.9024], ["O", 0.1288, 0.0369, 0.8566], ["P", 0.9074, 0.1073, 0.7992], ["O", 0.2711, 0.6679, 0.8751], ["P", 0.9612, 0.9243, 0.6603], ["P", 0.3456, 0.9229, 0.7182], ["O", 0.5201, 0.6937, 0.6667], ["O", 0.2959, 0.9062, 0.687], ["O", 0.3886, 0.5001, 0.9012], ["O", 0.3393, 0.484, 0.7345], ["O", 0.7297, 0.268, 0.8707], ["Mg", 0.0242, 0.8416, 0.9417], ["P", 0.538, 0.5629, 0.8877], ["O", 0.8307, 0.2993, 0.7096], ["O", 0.9911, 0.3771, 0.8794], ["P", 0.9496, 0.4415, 0.7199], ["Mg", 0.7408, 0.1777, 0.6759], ["P", 0.7421, 0.7163, 0.7275], ["O", 0.2782, 0.4422, 0.6836], ["O", 0.6502, 0.9675, 0.6693], ["O", 0.8587, 0.1923, 0.6199], ["P", 0.5465, 0.2831, 0.6446], ["O", 0.0328, 0.0499, 0.6807], ["O", 0.4993, 0.5006, 0.9632], ["P", 0.3778, 0.2009, 0.7354], ["O", 0.9697, 0.4783, 0.965], ["O", 0.3192, 0.6774, 0.623], ["Mg", 0.7632, 0.4518, 0.8879], ["P", 0.6031, 0.4659, 0.836], ["O", 0.8294, 0.208, 0.9635], ["N", 0.4527, 0.8581, 0.7207], ["O", 0.2174, 0.1065, 0.7375], ["O", 0.1708, 0.841, 0.964], ["O", 0.7083, 0.1791, 0.7717], ["O", 0.7007, 0.6334, 0.7558], ["O", 0.6005, 0.4729, 0.9017], ["Mg", 0.2035, 0.4583, 0.8822], ["N", 0.3555, 0.7717, 0.8256], ["O", 0.4835, 0.8469, 0.9212], ["O", 0.2473, 0.2001, 0.8133], ["O", 0.3981, 0.2028, 0.6264], ["P", 0.2123, 0.9845, 0.8784], ["O", 0.6147, 0.5267, 0.8056], ["Mg", 0.6305, 0.9026, 0.8928], ["O", 0.9475, 0.0686, 0.7714], ["P", 0.1792, 0.8225, 0.7707], ["P", 0.6172, 0.9237, 0.725], ["N", 0.3178, 0.1894, 0.9626], ["O", 0.4563, 0.4931, 0.6208], ["O", 0.9929, 0.1119, 0.8265], ["P", 0.2105, 0.4154, 0.714], ["O", 0.8195, 0.361, 0.9213], ["O", 0.6685, 0.3315, 0.6209], ["O", 0.4345, 0.648, 0.7864], ["P", 0.85, 0.3283, 0.7802], ["O", 0.4353, 0.3035, 0.7108], ["O", 0.9888, 0.4691, 0.6208], ["O", 0.5652, 0.1849, 0.6649], ["O", 0.9317, 0.5687, 0.7128], ["N", 0.8171, 0.0869, 0.8889], ["N", 0.7444, 0.0221, 0.8096], ["O", 0.0323, 0.0307, 0.9628], ["O", 0.9471, 0.2806, 0.7966], ["O", 0.8571, 0.6932, 0.9628], ["O", 0.999, 0.8045, 0.6668], ["O", 0.0919, 0.2665, 0.7208], ["O", 0.502, 0.0006, 0.6214], ["Mg", 0.4784, 0.5038, 0.77], ["O", 0.2287, 0.8712, 0.8578], ["Mg", 0.8168, 0.6104, 0.7883], ["O", 0.3628, 0.1098, 0.8827], ["O", 0.636, 0.7818, 0.7257], ["Mg", 0.53, 0.1375, 0.8586], ["Mg", 0.3472, 0.5435, 0.6461], ["O", 0.1353, 0.3464, 0.6231], ["P", 0.6253, 0.0481, 0.7968], ["N", 0.7901, 0.83, 0.6628], ["Mg", 0.0469, 0.7799, 0.7058], ["P", 0.6498, 0.8355, 0.6563], ["P", 0.828, 0.3469, 0.953], ["Mg", 0.485, 0.4803, 0.6922], ["O", 0.819, 0.641, 0.6217], ["O", 0.2682, 0.9605, 0.7868], ["O", 0.508, 0.5153, 0.8541], ["P", 0.1552, 0.1761, 0.839], ["O", 0.1817, 0.8494, 0.6225], ["O", 0.7517, 0.5316, 0.8497], ["O", 0.8998, 0.8355, 0.7254], ["O", 0.9997, 0.9866, 0.6274], ["O", 0.5451, 0.1009, 0.815], ["O", 0.1448, 0.3029, 0.9665], ["P", 0.173, 0.1823, 0.9519], ["Mg", 0.4264, 0.3712, 0.9319], ["P", 0.3383, 0.804, 0.8578], ["O", 0.5762, 0.4224, 0.6596], ["O", 0.1901, 0.3035, 0.8569], ["P", 0.5043, 0.8425, 0.9527], ["O", 0.9456, 0.414, 0.7542], ["N", 0.199, 0.8391, 0.7361], ["P", 0.8487, 0.2376, 0.883], ["O", 0.6902, 0.3416, 0.9659], ["O", 0.3601, 0.7031, 0.9652], ["O", 0.8113, 0.4246, 0.7957], ["O", 0.6939, 0.61, 0.7027], ["O", 0.02, 0.736, 0.7779], ["Mg", 0.0281, 0.0664, 0.7264], ["O", 0.1839, 0.2147, 0.9205], ["Mg", 0.774, 0.6264, 0.6609], ["O", 0.4848, 0.9315, 0.8676], ["O", 0.4948, 0.9786, 0.9659], ["O", 0.4383, 0.0878, 0.7292], ["Mg", 0.3969, 0.1628, 0.8004]]}, "structure_after_r2scan": {"lattice_angstrom": [[9.228, 5.328, 0.0], [-9.228, 5.328, 0.0], [0.0, 0.0, 46.627]], "sites_fractional": [["Si", 0.999, 0.4992, 0.585], ["Si", 0.1676, 0.8335, 0.5892], ["Si", 0.998, 0.9876, 0.5927], ["Si", 0.1642, 0.3337, 0.5872], ["Si", 0.3298, 0.6666, 0.589], ["Si", 0.3454, 0.1694, 0.5903], ["Si", 0.4955, 0.5, 0.5878], ["Si", 0.6619, 0.8307, 0.5877], ["Si", 0.4986, 0.9959, 0.5881], ["Si", 0.6669, 0.3326, 0.5859], ["Si", 0.8276, 0.66, 0.5884], ["Si", 0.833, 0.1654, 0.5853], ["C", 0.1646, 0.6658, 0.5739], ["C", 0.3333, 0.0014, 0.5743], ["C", 0.1676, 0.1628, 0.5794], ["C", 0.3267, 0.4987, 0.5737], ["C", 0.4969, 0.8291, 0.5737], ["C", 0.5007, 0.3343, 0.5739], ["C", 0.6623, 0.6657, 0.574], ["C", 0.835, 0.9969, 0.5761], ["C", 0.6659, 0.1641, 0.5738], ["C", 0.8324, 0.497, 0.5733], ["C", 0.9966, 0.8288, 0.5752], ["C", 0.9994, 0.331, 0.5723], ["Si", 0.167, 0.6672, 0.5338], ["Si", 0.3336, 0.0008, 0.5343], ["Si", 0.167, 0.1652, 0.5353], ["Si", 0.3325, 0.5004, 0.5337], ["Si", 0.4991, 0.8323, 0.5339], ["Si", 0.4998, 0.3333, 0.5338], ["Si", 0.6661, 0.6667, 0.5339], ["Si", 0.8343, 0.9988, 0.5345], ["Si", 0.6662, 0.1659, 0.5335], ["Si", 0.8333, 0.5, 0.5333], ["Si", 0.9997, 0.8331, 0.5346], ["Si", 0.0005, 0.3335, 0.5328], ["C", 0.1667, 0.5, 0.5204], ["C", 0.3333, 0.8333, 0.5204], ["C", 0.1667, 1.0, 0.5204], ["C", 0.3333, 0.3333, 0.5204], ["C", 0.5, 0.6667, 0.5204], ["C", 0.5, 0.1667, 0.5204], ["C", 0.6667, 0.5, 0.5204], ["C", 0.8333, 0.8333, 0.5204], ["C", 0.6667, 1.0, 0.5204], ["C", 0.8333, 0.3333, 0.5204], ["C", 0.0, 0.6667, 0.5204], ["C", 0.0, 0.1667, 0.5204], ["Si", 0.1667, 0.5, 0.4797], ["Si", 0.3333, 0.8333, 0.4797], ["Si", 0.1667, 1.0, 0.4797], ["Si", 0.3333, 0.3333, 0.4797], ["Si", 0.5, 0.6667, 0.4797], ["Si", 0.5, 0.1667, 0.4797], ["Si", 0.6667, 0.5, 0.4797], ["Si", 0.8333, 0.8333, 0.4797], ["Si", 0.6667, 1.0, 0.4797], ["Si", 0.8333, 0.3333, 0.4797], ["Si", 0.0, 0.6667, 0.4797], ["Si", 0.0, 0.1667, 0.4797], ["C", 0.1667, 0.6667, 0.4662], ["C", 0.3333, 0.0, 0.4662], ["C", 0.1667, 0.1667, 0.4662], ["C", 0.3333, 0.5, 0.4662], ["C", 0.5, 0.8333, 0.4662], ["C", 0.5, 0.3333, 0.4662], ["C", 0.6667, 0.6667, 0.4662], ["C", 0.8333, 0.0, 0.4662], ["C", 0.6667, 0.1667, 0.4662], ["C", 0.8333, 0.5, 0.4662], ["C", 0.0, 0.8333, 0.4662], ["C", 0.0, 0.3333, 0.4662], ["Si", 0.1667, 0.6667, 0.4257], ["Si", 0.3333, 0.0, 0.4257], ["Si", 0.1667, 0.1667, 0.4257], ["Si", 0.3333, 0.5, 0.4257], ["Si", 0.5, 0.8333, 0.4257], ["Si", 0.5, 0.3333, 0.4257], ["Si", 0.6667, 0.6667, 0.4257], ["Si", 0.8333, 0.0, 0.4257], ["Si", 0.6667, 0.1667, 0.4257], ["Si", 0.8333, 0.5, 0.4257], ["Si", 0.0, 0.8333, 0.4257], ["Si", 0.0, 0.3333, 0.4257], ["C", 1.0, 0.5, 0.4124], ["C", 0.1667, 0.8333, 0.4124], ["C", 0.0, 0.0, 0.4124], ["C", 0.1667, 0.3333, 0.4124], ["C", 0.3333, 0.6667, 0.4124], ["C", 0.3333, 0.1667, 0.4124], ["C", 0.5, 0.5, 0.4124], ["C", 0.6667, 0.8333, 0.4124], ["C", 0.5, 1.0, 0.4124], ["C", 0.6667, 0.3333, 0.4124], ["C", 0.8333, 0.6667, 0.4124], ["C", 0.8333, 0.1667, 0.4124], ["Si", 1.0, 0.5, 0.3717], ["Si", 0.1667, 0.8333, 0.3717], ["Si", 0.0, 0.0, 0.3717], ["Si", 0.1667, 0.3333, 0.3717], ["Si", 0.3333, 0.6667, 0.3717], ["Si", 0.3333, 0.1667, 0.3717], ["Si", 0.5, 0.5, 0.3717], ["Si", 0.6667, 0.8333, 0.3717], ["Si", 0.5, 1.0, 0.3717], ["Si", 0.6667, 0.3333, 0.3717], ["Si", 0.8333, 0.6667, 0.3717], ["Si", 0.8333, 0.1667, 0.3717], ["C", 0.1667, 0.6667, 0.3582], ["C", 0.3333, 0.0, 0.3582], ["C", 0.1667, 0.1667, 0.3582], ["C", 0.3333, 0.5, 0.3582], ["C", 0.5, 0.8333, 0.3582], ["C", 0.5, 0.3333, 0.3582], ["C", 0.6667, 0.6667, 0.3582], ["C", 0.8333, 0.0, 0.3582], ["C", 0.6667, 0.1667, 0.3582], ["C", 0.8333, 0.5, 0.3582], ["C", 0.0, 0.8333, 0.3582], ["C", 0.0, 0.3333, 0.3582], ["H", 0.1667, 0.6667, 0.3353], ["H", 0.3333, 0.0, 0.3353], ["H", 0.1667, 0.1667, 0.3353], ["H", 0.3333, 0.5, 0.3353], ["H", 0.5, 0.8333, 0.3353], ["H", 0.5, 0.3333, 0.3353], ["H", 0.6667, 0.6667, 0.3353], ["H", 0.8333, 0.0, 0.3353], ["H", 0.6667, 0.1667, 0.3353], ["H", 0.8333, 0.5, 0.3353], ["H", 0.0, 0.8333, 0.3353], ["H", 0.0, 0.3333, 0.3353], ["Si", 0.9989, 0.5019, 0.0016], ["Si", 0.1679, 0.8363, 0.9981], ["Si", 0.0057, 0.004, 0.0005], ["Si", 0.1662, 0.3326, 0.0017], ["Si", 0.3368, 0.671, 0.0008], ["Si", 0.3327, 0.1712, 0.9983], ["Si", 0.5046, 0.5048, 0.998], ["Si", 0.6655, 0.8339, 0.9995], ["Si", 0.4993, 0.9975, 0.0009], ["Si", 0.6694, 0.3369, 0.0016], ["Si", 0.8376, 0.6745, 0.9976], ["Si", 0.8339, 0.1711, 0.0006], ["C", 0.1671, 0.6678, 0.0127], ["C", 0.335, 0.0037, 0.0124], ["C", 0.1683, 0.1685, 0.0148], ["C", 0.3343, 0.5015, 0.0125], ["C", 0.5004, 0.8345, 0.0155], ["C", 0.5016, 0.3346, 0.0126], ["C", 0.6688, 0.6689, 0.0131], ["C", 0.8362, 0.0037, 0.0118], ["C", 0.6662, 0.167, 0.0136], ["C", 0.8339, 0.5043, 0.0138], ["C", 0.0022, 0.8373, 0.0134], ["C", 0.0005, 0.3354, 0.0141], ["Si", 0.1667, 0.667, 0.0536], ["Si", 0.3334, 0.001, 0.0533], ["Si", 0.1673, 0.1663, 0.0544], ["Si", 0.3339, 0.5005, 0.0535], ["Si", 0.5001, 0.8332, 0.0547], ["Si", 0.5002, 0.3334, 0.0535], ["Si", 0.6673, 0.6672, 0.0534], ["Si", 0.8338, 0.0004, 0.0535], ["Si", 0.6661, 0.1663, 0.0542], ["Si", 0.8333, 0.5017, 0.054], ["Si", 0.0004, 0.8341, 0.0535], ["Si", 0.0002, 0.3336, 0.0544], ["C", 0.1667, 0.5, 0.0674], ["C", 0.3333, 0.8333, 0.0674], ["C", 0.1667, 1.0, 0.0674], ["C", 0.3333, 0.3333, 0.0674], ["C", 0.5, 0.6667, 0.0674], ["C", 0.5, 0.1667, 0.0674], ["C", 0.6667, 0.5, 0.0674], ["C", 0.8333, 0.8333, 0.0674], ["C", 0.6667, 1.0, 0.0674], ["C", 0.8333, 0.3333, 0.0674], ["C", 0.0, 0.6667, 0.0674], ["C", 0.0, 0.1667, 0.0674], ["Si", 0.1667, 0.5, 0.108], ["Si", 0.3333, 0.8333, 0.108], ["Si", 0.1667, 1.0, 0.108], ["Si", 0.3333, 0.3333, 0.108], ["Si", 0.5, 0.6667, 0.108], ["Si", 0.5, 0.1667, 0.108], ["Si", 0.6667, 0.5, 0.108], ["Si", 0.8333, 0.8333, 0.108], ["Si", 0.6667, 1.0, 0.108], ["Si", 0.8333, 0.3333, 0.108], ["Si", 0.0, 0.6667, 0.108], ["Si", 0.0, 0.1667, 0.108], ["C", 0.1667, 0.6667, 0.1215], ["C", 0.3333, 0.0, 0.1215], ["C", 0.1667, 0.1667, 0.1215], ["C", 0.3333, 0.5, 0.1215], ["C", 0.5, 0.8333, 0.1215], ["C", 0.5, 0.3333, 0.1215], ["C", 0.6667, 0.6667, 0.1215], ["C", 0.8333, 0.0, 0.1215], ["C", 0.6667, 0.1667, 0.1215], ["C", 0.8333, 0.5, 0.1215], ["C", 0.0, 0.8333, 0.1215], ["C", 0.0, 0.3333, 0.1215], ["Si", 0.1667, 0.6667, 0.162], ["Si", 0.3333, 0.0, 0.162], ["Si", 0.1667, 0.1667, 0.162], ["Si", 0.3333, 0.5, 0.162], ["Si", 0.5, 0.8333, 0.162], ["Si", 0.5, 0.3333, 0.162], ["Si", 0.6667, 0.6667, 0.162], ["Si", 0.8333, 0.0, 0.162], ["Si", 0.6667, 0.1667, 0.162], ["Si", 0.8333, 0.5, 0.162], ["Si", 0.0, 0.8333, 0.162], ["Si", 0.0, 0.3333, 0.162], ["C", 1.0, 0.5, 0.1754], ["C", 0.1667, 0.8333, 0.1754], ["C", 0.0, 0.0, 0.1754], ["C", 0.1667, 0.3333, 0.1754], ["C", 0.3333, 0.6667, 0.1754], ["C", 0.3333, 0.1667, 0.1754], ["C", 0.5, 0.5, 0.1754], ["C", 0.6667, 0.8333, 0.1754], ["C", 0.5, 1.0, 0.1754], ["C", 0.6667, 0.3333, 0.1754], ["C", 0.8333, 0.6667, 0.1754], ["C", 0.8333, 0.1667, 0.1754], ["Si", 1.0, 0.5, 0.216], ["Si", 0.1667, 0.8333, 0.216], ["Si", 0.0, 0.0, 0.216], ["Si", 0.1667, 0.3333, 0.216], ["Si", 0.3333, 0.6667, 0.216], ["Si", 0.3333, 0.1667, 0.216], ["Si", 0.5, 0.5, 0.216], ["Si", 0.6667, 0.8333, 0.216], ["Si", 0.5, 1.0, 0.216], ["Si", 0.6667, 0.3333, 0.216], ["Si", 0.8333, 0.6667, 0.216], ["Si", 0.8333, 0.1667, 0.216], ["C", 0.1667, 0.6667, 0.2295], ["C", 0.3333, 0.0, 0.2295], ["C", 0.1667, 0.1667, 0.2295], ["C", 0.3333, 0.5, 0.2295], ["C", 0.5, 0.8333, 0.2295], ["C", 0.5, 0.3333, 0.2295], ["C", 0.6667, 0.6667, 0.2295], ["C", 0.8333, 0.0, 0.2295], ["C", 0.6667, 0.1667, 0.2295], ["C", 0.8333, 0.5, 0.2295], ["C", 0.0, 0.8333, 0.2295], ["C", 0.0, 0.3333, 0.2295], ["H", 0.1667, 0.6667, 0.2525], ["H", 0.3333, 0.0, 0.2525], ["H", 0.1667, 0.1667, 0.2525], ["H", 0.3333, 0.5, 0.2525], ["H", 0.5, 0.8333, 0.2525], ["H", 0.5, 0.3333, 0.2525], ["H", 0.6667, 0.6667, 0.2525], ["H", 0.8333, 0.0, 0.2525], ["H", 0.6667, 0.1667, 0.2525], ["H", 0.8333, 0.5, 0.2525], ["H", 0.0, 0.8333, 0.2525], ["H", 0.0, 0.3333, 0.2525], ["O", 0.501, 0.8233, 0.7816], ["N", 0.6465, 0.8406, 0.9638], ["O", 0.447, 0.2163, 0.7636], ["O", 0.9612, 0.3263, 0.6648], ["P", 0.3632, 0.6639, 0.7944], ["O", 0.5184, 0.222, 0.8347], ["P", 0.9881, 0.336, 0.6338], ["Mg", 0.3349, 0.849, 0.6446], ["O", 0.1133, 0.4493, 0.7162], ["O", 0.2409, 0.6428, 0.7727], ["O", 0.6249, 0.6504, 0.8867], ["O", 0.6545, 0.8373, 0.6224], ["O", 0.094, 0.8446, 0.9013], ["O", 0.1235, 0.9361, 0.851], ["P", 0.9015, 0.0326, 0.7995], ["O", 0.2709, 0.5681, 0.8752], ["P", 0.9582, 0.8914, 0.6608], ["P", 0.3364, 0.8591, 0.717], ["O", 0.5188, 0.6922, 0.6662], ["O", 0.2903, 0.8485, 0.6859], ["O", 0.3958, 0.4195, 0.9025], ["O", 0.3428, 0.429, 0.7333], ["O", 0.7168, 0.1804, 0.8734], ["Mg", 0.0171, 0.8202, 0.9403], ["P", 0.5408, 0.4892, 0.8868], ["O", 0.8279, 0.2412, 0.7107], ["O", 0.9812, 0.2857, 0.8794], ["P", 0.9442, 0.3803, 0.7228], ["Mg", 0.7392, 0.167, 0.6736], ["P", 0.7348, 0.6641, 0.7291], ["O", 0.2769, 0.4071, 0.6833], ["O", 0.6559, 0.9634, 0.668], ["O", 0.859, 0.1933, 0.6209], ["P", 0.5379, 0.267, 0.6441], ["O", 0.0459, 0.0094, 0.6819], ["O", 0.5112, 0.5021, 0.9642], ["P", 0.3727, 0.1367, 0.7352], ["O", 0.9705, 0.4745, 0.9659], ["O", 0.3182, 0.6653, 0.6236], ["Mg", 0.7722, 0.3835, 0.8849], ["P", 0.6011, 0.3865, 0.8347], ["O", 0.832, 0.2032, 0.9648], ["N", 0.4444, 0.7956, 0.721], ["O", 0.2127, 0.0466, 0.7388], ["O", 0.167, 0.8366, 0.9644], ["O", 0.7001, 0.0954, 0.7725], ["O", 0.6958, 0.5686, 0.7559], ["O", 0.6203, 0.4182, 0.9021], ["Mg", 0.1929, 0.3447, 0.8866], ["N", 0.3129, 0.6763, 0.8244], ["O", 0.4873, 0.8323, 0.921], ["O", 0.2455, 0.1251, 0.812], ["O", 0.3917, 0.1894, 0.626], ["P", 0.1964, 0.8922, 0.8766], ["O", 0.609, 0.4505, 0.805], ["Mg", 0.6085, 0.8205, 0.8912], ["O", 0.9466, 0.0079, 0.771], ["P", 0.1735, 0.7513, 0.7692], ["P", 0.6104, 0.8682, 0.7238], ["N", 0.3145, 0.1892, 0.9617], ["O", 0.4612, 0.4901, 0.6208], ["O", 0.9885, 0.0303, 0.826], ["P", 0.2086, 0.3675, 0.7138], ["O", 0.837, 0.35, 0.9215], ["O", 0.664, 0.3265, 0.6213], ["O", 0.412, 0.5584, 0.7883], ["P", 0.8394, 0.2473, 0.781], ["O", 0.4292, 0.2404, 0.7107], ["O", 0.9891, 0.4706, 0.6207], ["O", 0.5624, 0.1727, 0.6642], ["O", 0.9202, 0.5067, 0.7199], ["N", 0.8059, 0.9951, 0.8883], ["N", 0.7386, 0.9367, 0.8096], ["O", 0.0327, 0.0269, 0.964], ["O", 0.9316, 0.2024, 0.8002], ["O", 0.8527, 0.6876, 0.9637], ["O", 0.9772, 0.7576, 0.6668], ["O", 0.0954, 0.2163, 0.7201], ["O", 0.4961, 0.9879, 0.6217], ["Mg", 0.4739, 0.4324, 0.7703], ["O", 0.1978, 0.755, 0.8634], ["Mg", 0.8121, 0.5357, 0.7861], ["O", 0.3485, 0.0145, 0.8801], ["O", 0.6326, 0.7323, 0.7322], ["Mg", 0.5197, 0.0499, 0.8577], ["Mg", 0.351, 0.5315, 0.6476], ["O", 0.1345, 0.3451, 0.6237], ["P", 0.6175, 0.9618, 0.7972], ["N", 0.787, 0.8167, 0.6656], ["Mg", 0.0267, 0.7151, 0.7056], ["P", 0.6523, 0.8296, 0.6561], ["P", 0.8342, 0.3414, 0.9529], ["Mg", 0.4696, 0.4214, 0.6964], ["O", 0.8011, 0.6334, 0.6213], ["O", 0.2679, 0.8862, 0.786], ["O", 0.5081, 0.4347, 0.8543], ["P", 0.1507, 0.0863, 0.8376], ["O", 0.1772, 0.8383, 0.6228], ["O", 0.7511, 0.4538, 0.8479], ["O", 0.8934, 0.7801, 0.7267], ["O", 0.9925, 0.9624, 0.6283], ["O", 0.5398, 0.0167, 0.8156], ["O", 0.1451, 0.3012, 0.9665], ["P", 0.1654, 0.1782, 0.9512], ["Mg", 0.4766, 0.3576, 0.9369], ["P", 0.3175, 0.7019, 0.8576], ["O", 0.5562, 0.4002, 0.6599], ["O", 0.1846, 0.1989, 0.8594], ["P", 0.5022, 0.8337, 0.9526], ["O", 0.944, 0.329, 0.7559], ["N", 0.1888, 0.775, 0.7347], ["P", 0.839, 0.1461, 0.8813], ["O", 0.6929, 0.3363, 0.9652], ["O", 0.3602, 0.6986, 0.9657], ["O", 0.7968, 0.3451, 0.7947], ["O", 0.6802, 0.5684, 0.7026], ["O", 0.0165, 0.6663, 0.7781], ["Mg", 0.0274, 0.0145, 0.727], ["O", 0.1456, 0.1897, 0.9201], ["Mg", 0.7417, 0.6037, 0.6599], ["O", 0.4655, 0.835, 0.8651], ["O", 0.5007, 0.9732, 0.9656], ["O", 0.4299, 0.0228, 0.7287], ["Mg", 0.3961, 0.0881, 0.7988]]}, "definitions": "The barrier for holes is the channel's valence edge less the insulator's, and that for electrons is the insulator's conduction edge less the channel's. By our own rule, the glass's valence edge passes over one filled level for every 20 anions, which in oxides usually puts it 0.2 to 0.7 eV under the highest, and with nitrogen can put it further. Its conduction edge passes over up to as many empty levels that are spread over fewer than ten atoms.", "run_times": ["r²SCAN and HSE06 on the channel's crystal (8 atoms): 8 s on 16 vCPUs (Intel Xeon).", "melt, quench and vibrations of the glass with PET-MAD, 6 runs (118 atoms): 2,331 to 2,691 s each on 4 vCPUs (AMD EPYC).", "r²SCAN relaxation of the glass in the DFT code, 5 runs (118 atoms): 237 to 1,331 s each on 16 vCPUs (Intel Xeon).", "levels of the glass in the DFT code, once with HSE06 and twice with dielectric-dependent PBE0, 5 runs (118 atoms): 442 to 679 s each on 16 vCPUs (Intel Xeon).", "r²SCAN relaxation of the glass in the DFT code, with no result: 1,671 s on 16 vCPUs (Intel Xeon).", "melt and quench of the insulator on the channel with PET-MAD, 10 runs (292 atoms): 684 to 2,014 s each on 16 vCPUs (AMD EPYC, Intel Xeon).", "r²SCAN relaxation of the stack in the DFT code, 10 runs (388 atoms): 291 to 726 s each on 16 vCPUs (AMD EPYC, Intel Xeon)."]}